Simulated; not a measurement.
{"formula": "Ca8Ag2Bi", "space_group": "C2/m", "property": "orbital make-up of the electronic states", "method": {"name": "r²SCAN, with Löwdin's projections of the states", "program": "our DFT code", "known_error": "In our tests on 61 crystals, our DFT code and VASP agreed within 0.05 eV on a centre and 1 point on a share nine times in ten, but another choice of orbitals often changes a share by 10 to 60% of itself, and typically moves a centre by 0.1 eV, or by 0.3 for an early metal's d and 0.7 for a metal's p."}, "notes": ["Our DFT code projects the states on free atoms' orbitals, made orthogonal by Löwdin's method, and our own script averages over energy, so counts and shares are approximate.", "A shell's centre is the mean energy of the middle 80% of its filled states, over all its element's atoms, and its marks are the means around their 10% and 90% points. Its count includes its share of the bonds, so a formally empty shell has one too.", "Energies are from the Fermi level, and states are counted down to −12 eV, or −17 for Bi 6s and Bi 6p. A shell may have gaps between its marks, so its centre is a mean and needn't be a level. Weight in a distant band can pull a mark far out, and the centre too.", "Densities of states are of both spins, and are converged to about 5%, except beside narrow peaks and in dips. Those at the Fermi level are averaged over about 0.1 eV, so beside a steep edge they take in its tail.", "The rest of the states lies in shells that aren't named, such as most elements' outer s, or in no orbital, as between the atoms. Most metals' empty p shells aren't projected on, so their neighbours' counts and shares take in part of that weight.", "The empty d shell of Ca is projected on for the shares, and not for the counts.", "The d shell of Ca is wide enough to take in part of the neighbours' states, so its weight at the Fermi level can be too high.", "These states are calculated without spin–orbit coupling, which would split Bi 6p."], "structure": {"cell": {"a": 9.449, "b": 14.168, "c": 5.746, "beta": 104.97}, "sites": [["Ca", "4g", 0, 0.2375, 0], ["Ca", "4i", 0.3803, 0, 0.1941], ["Ca", "8j", 0.2013, 0.1307, 0.5913], ["Ag", "4h", 0, 0.3135, 0.5], ["Bi", "2a", 0, 0, 0]], "relaxed_in": "r²SCAN", "starting_structure": "a calculated one from the Alexandria database"}, "values": {"filled_shells": {"Ag 4d": {"electrons_per_atom": 9.9, "centre_eV": -5.19, "lower_mark_eV": -5.3, "upper_mark_eV": -5.1}, "Bi 6s": {"electrons_per_atom": 1.9, "centre_eV": -11.02, "lower_mark_eV": -11.1, "upper_mark_eV": -9.2}, "Bi 6p": {"electrons_per_atom": 4.9, "centre_eV": -2.56, "lower_mark_eV": -3.4, "upper_mark_eV": -1.1}}, "states_at_the_fermi_level_per_eV_per_atom": 0.6, "mean_states_per_eV_per_atom_in_ranges_from_the_fermi_level": {"−1.5 to 0 eV": 0.53, "−0.3 to 0 eV": 0.56, "0 to 0.3 eV": 0.85, "0 to 1.5 eV": 1.09}, "shares_at_the_fermi_level_percent": {"Ca 3d": 59, "Bi 6p": 3, "Ag 4d": 1, "the rest": 37}, "states_at_the_fermi_level_per_eV_per_atom_of_its_element": {"Ca 3d": 0.49, "Ag 4d": 0.031, "Bi 6s": 0.024, "Bi 6p": 0.17}}, "ground_state": {"method": "r²SCAN", "program": "our DFT code", "energy_above_hull_meV_per_atom": 105, "magnetic_order": "none"}, "notes_on_the_results": {"notes": ["Within 1.5 eV of the Fermi level the density of states, per eV and atom and averaged over about 0.1 eV, is highest (1.36) at +1.15 eV. Within 1.5 eV of the Fermi level it is lowest (0.44) at −1.40 eV."]}, "run_times": {"this_property": ["Our DFT code, r²SCAN single point with density of states, 2 runs (11 atoms, 175 k-points, 972-point k-mesh for the density of states): 51 to 95 s each on 16 vCPUs.", "Of these, the runs added for the analysis of the shells (methods run: r²SCAN) used 14 vCPU-minutes.", "Of these, the runs added for the analysis of the Fermi level (methods run: r²SCAN) used 25 vCPU-minutes.", "A calculation may also rest on runs that weren't added for it."]}}